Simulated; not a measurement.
{"material": "amorphous La₀.₇Si₀.₃O₁.₂N₀.₃ on GaN", "family": "amorphous insulators on GaN and silicon carbide", "design": {"channel": "GaN", "host": "La", "guest": "Si", "share": 0.3, "nitrogen": 0.2}, "what": "one cell of amorphous La₀.₇Si₀.₃O₁.₂N₀.₃", "formula": "La28N12O48Si12", "method": "Quenched from the melt with the learned potential PET-MAD, which also gave the vibrations, and relaxed with its cell in r²SCAN (our DFT code). The gap with vibrations is from one snapshot, so its difference from the gap at rest is noisy. A gap is at Γ. It passes over one filled level for every 20 anions, and up to as many empty ones that are spread over fewer than ten atoms. The optical permittivity is from r²SCAN in VASP.", "check_against_measurements": {"summary": "Barriers for holes were compared with 18 photoemission values from three groups, mostly of simple oxides on GaN. A change of insulator within one group's values was 0.63 eV off, against 1.03 eV for predicting no change, but among the metal oxides alone it was hardly better than predicting no change. Barriers for electrons failed the same check (1.6 eV off, no better than no change), and oxynitrides, the interface's own dipole and the other properties are unchecked.", "properties": {"barrier for holes": {"bar": "missed, with an error in a change of 0.63 eV, where 0.5 was allowed and predicting no change gives 1.03", "least_change_taken_as_resolved": "0.65 eV"}}, "failed": {"barrier for electrons": "an error in a change of 1.63 eV, against a bar of 0.50 and 1.60 for predicting no change"}}, "known_limit": "Against 12 measured cases on GaN and SiC, ten of this method's conduction edges were within about 0.8 eV, as often high as low. MgO's was about 3 eV too low, and that of an oxide of Al and Ti 1.5 eV too high. So a change in the barrier for electrons between insulators was no better than predicting none.", "caveats": ["By our own rule, a cell is partly crystallised if its cations' strongest Bragg peak is over half a perfect crystal's. Glassy ones have 0.15 to 0.4 of it, and some lie between.", "The hybrid's gaps of these glasses can miss those of real films by about 2 eV either way. Silica's is 9.9 eV against a measured 8.9 (Afanas'ev and Stesmans, 2000), and MgO's barriers on GaN are 2.3 eV for holes and 0.1 for electrons, against a measured 1.2 and 2.8 (Supardan and colleagues, 2019)."], "quench_ps": 14.1, "partly_crystallised": false, "density_g_cm3": 5.292, "optical_permittivity_zz": 3.996, "gap_ev": {"r2scan": 2.808, "hse06": 3.65, "dielectric_dependent_pbe0": 4.383, "dielectric_dependent_pbe0_with_vibrations": 4.078}, "cations": {"La": {"anions_around": 6.536, "median_bond_angstrom": 2.494}, "Si": {"anions_around": 4.0, "median_bond_angstrom": 1.673}}, "largest_force_left_ev_angstrom": 0.037, "structure_from_learned_potential": {"lattice_angstrom": [[11.725, 0.0, 0.0], [0.0, 11.725, 0.0], [0.0, 0.0, 11.725]], "sites_fractional": [["La", 0.8223, 0.1917, 0.2419], ["La", 0.0458, 0.7127, 0.2868], ["La", 0.6826, 0.1164, 0.8821], ["Si", 0.0686, 0.814, 0.5496], ["La", 0.3568, 0.5647, 0.2052], ["O", 0.3102, 0.4081, 0.7218], ["N", 0.0017, 0.3168, 0.9033], ["La", 0.209, 0.0508, 0.181], ["O", 0.9521, 0.6874, 0.8768], ["O", 0.218, 0.1482, 0.3563], ["O", 0.0821, 0.1815, 0.0712], ["N", 0.0345, 0.7141, 0.6576], ["O", 0.9909, 0.5188, 0.3243], ["La", 0.3241, 0.96, 0.6096], ["O", 0.1539, 0.9454, 0.0104], ["O", 0.8521, 0.8327, 0.7295], ["O", 0.7096, 0.8122, 0.5097], ["O", 0.5269, 0.4767, 0.6128], ["Si", 0.1486, 0.9661, 0.8734], ["N", 0.5867, 0.926, 0.3235], ["Si", 0.8466, 0.5349, 0.2951], ["O", 0.3946, 0.9789, 0.2126], ["La", 0.7835, 0.8837, 0.3274], ["N", 0.0834, 0.9533, 0.588], ["La", 0.0296, 0.0669, 0.4227], ["O", 0.6517, 0.6418, 0.6729], ["La", 0.831, 0.6657, 0.5481], ["La", 0.8183, 0.6598, 0.0568], ["O", 0.9729, 0.265, 0.3254], ["O", 0.8363, 0.6778, 0.2815], ["O", 0.7526, 0.855, 0.1138], ["O", 0.3404, 0.1884, 0.101], ["O", 0.2704, 0.9428, 0.8201], ["Si", 0.2489, 0.8163, 0.3716], ["N", 0.3739, 0.8666, 0.4152], ["La", 0.6367, 0.0695, 0.5168], ["La", 0.9192, 0.0474, 0.7098], ["Si", 0.4489, 0.9714, 0.3434], ["O", 0.9354, 0.0132, 0.2294], ["O", 0.5384, 0.0176, 0.9737], ["La", 0.7041, 0.415, 0.717], ["O", 0.4004, 0.6528, 0.0138], ["O", 0.6616, 0.3022, 0.2456], ["O", 0.2219, 0.2689, 0.9014], ["O", 0.004, 0.1997, 0.5822], ["La", 0.9513, 0.3794, 0.4896], ["La", 0.6458, 0.8438, 0.7321], ["La", 0.551, 0.8796, 0.104], ["O", 0.8076, 0.2554, 0.7938], ["O", 0.9981, 0.7596, 0.1009], ["La", 0.0574, 0.3994, 0.1548], ["O", 0.6394, 0.2733, 0.5678], ["N", 0.5097, 0.5514, 0.8348], ["La", 0.167, 0.7095, 0.9871], ["N", 0.7823, 0.4934, 0.4177], ["O", 0.8653, 0.4904, 0.6569], ["O", 0.1551, 0.9108, 0.3219], ["O", 0.247, 0.3725, 0.2101], ["O", 0.441, 0.3907, 0.1049], ["La", 0.2343, 0.589, 0.6258], ["La", 0.6536, 0.4008, 0.0808], ["Si", 0.5206, 0.5901, 0.6949], ["N", 0.432, 0.0877, 0.4374], ["O", 0.6191, 0.5999, 0.0413], ["O", 0.8089, 0.0726, 0.4147], ["O", 0.3322, 0.1379, 0.708], ["La", 0.9322, 0.9439, 0.0499], ["Si", 0.8584, 0.313, 0.9114], ["La", 0.5269, 0.7356, 0.4539], ["Si", 0.0986, 0.2177, 0.94], ["O", 0.5224, 0.2443, 0.8448], ["N", 0.4963, 0.5766, 0.3405], ["O", 0.4128, 0.271, 0.304], ["O", 0.0954, 0.4418, 0.6199], ["N", 0.8303, 0.4834, 0.1602], ["O", 0.7196, 0.0358, 0.698], ["O", 0.3127, 0.2802, 0.5093], ["O", 0.5139, 0.9344, 0.6287], ["O", 0.5701, 0.773, 0.9131], ["La", 0.1746, 0.2614, 0.673], ["La", 0.4567, 0.2861, 0.6548], ["La", 0.3806, 0.12, 0.9076], ["Si", 0.9706, 0.7764, 0.7706], ["N", 0.1826, 0.7466, 0.4824], ["O", 0.2525, 0.7271, 0.261], ["O", 0.1952, 0.5934, 0.8208], ["O", 0.8549, 0.0302, 0.8988], ["N", 0.1619, 0.541, 0.066], ["O", 0.097, 0.0982, 0.853], ["La", 0.5917, 0.4129, 0.4002], ["La", 0.3193, 0.4589, 0.9112], ["O", 0.4278, 0.679, 0.6428], ["La", 0.005, 0.5079, 0.7965], ["Si", 0.341, 0.1957, 0.4028], ["Si", 0.3605, 0.3013, 0.1768], ["Si", 0.5253, 0.6453, 0.946], ["O", 0.7938, 0.2496, 0.0191], ["O", 0.81, 0.4453, 0.9045], ["O", 0.9601, 0.8058, 0.4526], ["O", 0.0441, 0.8823, 0.8333]]}, "structure_after_r2scan": {"lattice_angstrom": [[11.857, 0.04, 0.101], [0.04, 11.825, -0.043], [0.101, -0.043, 11.554]], "sites_fractional": [["La", 0.8123, 0.1928, 0.2561], ["La", 0.0556, 0.6991, 0.2822], ["La", 0.6831, 0.1235, 0.8875], ["Si", 0.0704, 0.815, 0.5478], ["La", 0.3572, 0.5611, 0.2114], ["O", 0.3164, 0.4098, 0.7158], ["N", 0.0064, 0.3177, 0.9174], ["La", 0.2243, 0.0466, 0.1727], ["O", 0.953, 0.6882, 0.8825], ["O", 0.2169, 0.1524, 0.3462], ["O", 0.0912, 0.1694, 0.0713], ["N", 0.0394, 0.7163, 0.6601], ["O", 0.9853, 0.5161, 0.3432], ["La", 0.3172, 0.9601, 0.5977], ["O", 0.1609, 0.9412, 0.0036], ["O", 0.8483, 0.8245, 0.7312], ["O", 0.711, 0.8167, 0.507], ["O", 0.537, 0.4743, 0.6148], ["Si", 0.146, 0.964, 0.8659], ["N", 0.5935, 0.9368, 0.3246], ["Si", 0.8458, 0.5368, 0.3057], ["O", 0.4075, 0.9797, 0.2024], ["La", 0.7904, 0.883, 0.3276], ["N", 0.0822, 0.9548, 0.5851], ["La", 0.0312, 0.067, 0.4177], ["O", 0.6369, 0.6583, 0.6682], ["La", 0.829, 0.6732, 0.5533], ["La", 0.827, 0.667, 0.0674], ["O", 0.9668, 0.2679, 0.3286], ["O", 0.84, 0.6783, 0.2906], ["O", 0.7543, 0.855, 0.112], ["O", 0.357, 0.1823, 0.085], ["O", 0.2643, 0.9408, 0.8043], ["Si", 0.2532, 0.8208, 0.3647], ["N", 0.3774, 0.8728, 0.4064], ["La", 0.6353, 0.0635, 0.5187], ["La", 0.9137, 0.0464, 0.7057], ["Si", 0.4548, 0.9776, 0.3376], ["O", 0.923, 0.0212, 0.2337], ["O", 0.544, 0.0023, 0.9478], ["La", 0.7021, 0.4077, 0.7212], ["O", 0.3963, 0.6315, 0.0155], ["O", 0.658, 0.3053, 0.2491], ["O", 0.2237, 0.2613, 0.8927], ["O", 0.0073, 0.2, 0.584], ["La", 0.9434, 0.3783, 0.4998], ["La", 0.6382, 0.8515, 0.7466], ["La", 0.56, 0.8775, 0.0995], ["O", 0.82, 0.2514, 0.7961], ["O", 0.9937, 0.7795, 0.1085], ["La", 0.0492, 0.3969, 0.1655], ["O", 0.6443, 0.2719, 0.5673], ["N", 0.5187, 0.5415, 0.8373], ["La", 0.1612, 0.7067, 0.9982], ["N", 0.7755, 0.4968, 0.4271], ["O", 0.8587, 0.4956, 0.6649], ["O", 0.1606, 0.9159, 0.3164], ["O", 0.2508, 0.3734, 0.1563], ["O", 0.4567, 0.3877, 0.0943], ["La", 0.2284, 0.5918, 0.6324], ["La", 0.6639, 0.4092, 0.0846], ["Si", 0.5193, 0.5876, 0.6972], ["N", 0.4307, 0.0964, 0.4275], ["O", 0.6212, 0.6068, 0.0459], ["O", 0.8132, 0.0698, 0.4343], ["O", 0.3331, 0.1365, 0.6957], ["La", 0.94, 0.9586, 0.05], ["Si", 0.8644, 0.3087, 0.9179], ["La", 0.5271, 0.7432, 0.4642], ["Si", 0.1025, 0.2142, 0.9407], ["O", 0.5186, 0.2391, 0.8319], ["N", 0.4926, 0.5821, 0.3455], ["O", 0.3985, 0.2826, 0.2921], ["O", 0.0912, 0.4408, 0.6261], ["N", 0.8339, 0.486, 0.1688], ["O", 0.7118, 0.0371, 0.7031], ["O", 0.3073, 0.2847, 0.5017], ["O", 0.5083, 0.9209, 0.624], ["O", 0.5511, 0.7665, 0.9148], ["La", 0.1755, 0.2622, 0.6696], ["La", 0.4565, 0.2834, 0.6405], ["La", 0.3834, 0.1085, 0.8902], ["Si", 0.9688, 0.7759, 0.7734], ["N", 0.1883, 0.7522, 0.4796], ["O", 0.2614, 0.7336, 0.2523], ["O", 0.1889, 0.5772, 0.8385], ["O", 0.8467, 0.024, 0.8976], ["N", 0.1236, 0.5726, 0.1225], ["O", 0.0922, 0.0956, 0.851], ["La", 0.5926, 0.421, 0.4046], ["La", 0.3311, 0.4471, 0.9064], ["O", 0.4155, 0.6635, 0.6482], ["La", 0.9987, 0.5057, 0.8019], ["Si", 0.3372, 0.2008, 0.3928], ["Si", 0.3672, 0.3002, 0.1549], ["Si", 0.5232, 0.6365, 0.9502], ["O", 0.7976, 0.2465, 0.0267], ["O", 0.8106, 0.4382, 0.91], ["O", 0.9627, 0.8045, 0.4544], ["O", 0.0382, 0.8844, 0.8334]]}, "run_times": ["r²SCAN and HSE06 on the channel's crystal in our DFT code (4 atoms): 11 s on 16 vCPUs (Intel Xeon).", "melt, quench and vibrations of the glass with PET-MAD, 6 runs (100 atoms): 1,238 to 1,759 s each on 4 vCPUs (AMD EPYC).", "r²SCAN relaxation of the glass in our DFT code, 6 runs (100 atoms): 263 to 801 s each on 16 vCPUs (Intel Xeon).", "levels of the glass in our DFT code, once with HSE06 and twice with dielectric-dependent PBE0, 6 runs (100 atoms): 248 to 489 s each on 16 vCPUs (AMD EPYC, Intel Xeon).", "melt and quench of the insulator on the channel with PET-MAD, 10 runs (276 atoms): 1,114 to 1,629 s each on 16 vCPUs (AMD EPYC).", "r²SCAN relaxation of the stack in our DFT code, 10 runs (366 atoms): 523 to 2,220 s each on 16 vCPUs (Intel Xeon)."]}